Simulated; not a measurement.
{"series": "The cleavage of AlB2-type crystals on (1 1 -2 0)", "what_changes": "the crystal", "about": "These values are gathered from the members' own records, and the series may have further members that aren't given here. A pair of members is compared in the methods that have both. The methods disagree on it if two put it in opposite orders, each by more than any stated margin, and it's otherwise too close to tell if one is within that margin. Signs are counted likewise. A percentage is null where the mean size is within the margin. Agreement between methods doesn't show that they're right.", "quantities": [{"quantity": "the lowest relaxed work of separation, in J/m²", "methods_and_checks": ["The work of separation is the energy to part the crystal at a cut, per unit area, and so is the sum of the two new faces' energies. The rigid one moves the two sides apart with no atom relaxed, and the traction is its slope with the opening. r²SCAN relaxed a member in VASP 6.6.1 (a patched build), and any other functional is a single point on its structures, strained to its own lattice but for HSE06 and r²SCAN+rVV10. The main method missed its check against published measurements, most of them taken from abstracts or at second hand: Griffith's toughness was off by 64% (1.3 MPa√m) at the median of 12 measured planes of metallic crystals, and too low in 9, as plastic flow adds to the real one, and the order was right in 60% of the pairs whose measurements differ by over 30%. The plane of lowest toughness was one that is seen to cleave most readily in 36 of 47 crystals."], "members": [{"member": "TiB2", "note": "No wider cell was searched.", "r2SCAN": 8.42, "PBEsol": 8.92, "RPBE": 7.59, "r2SCAN+rVV10": 9.0}, {"member": "ZrB2", "r2SCAN": 6.64, "PBEsol": 7.16, "RPBE": 6.01, "r2SCAN+rVV10": 7.21}, {"member": "HfB2", "note": "From either of two starts, a single point for PBEsol's value kept under half the moments of the state that it repeats, so it may be another magnetic state's. From either of two starts, a single point for RPBE's value kept under half the moments of the state that it repeats, so it may be another magnetic state's. r²SCAN gave the host's atoms at the faces moments of up to 0.15 μB, though the crystal isn't a magnet. It tends to overstate metals' magnetism.", "r2SCAN": 7.24, "PBEsol": 7.69, "RPBE": 6.44, "r2SCAN+rVV10": 7.86}], "agreement": {"margin": 0.03, "all methods": {"on_each_member's_sign": {"agree": 3, "disagree": 0}, "on_each_pair's_order": {"agree": 3, "disagree": 0}}, "PBEsol against r2SCAN": {"on_each_member's_sign": {"agree": 3, "disagree": 0}, "on_each_pair's_order": {"agree": 3, "disagree": 0}, "mean_difference": 0.49, "mean_absolute_difference_as_percent_of_the_mean_size": 6.6, "mean_absolute_difference_in_changes_between_members_as_percent_of_their_mean_size": 3.9}, "RPBE against r2SCAN": {"on_each_member's_sign": {"agree": 3, "disagree": 0}, "on_each_pair's_order": {"agree": 3, "disagree": 0}, "mean_difference": -0.753, "mean_absolute_difference_as_percent_of_the_mean_size": 10.1, "mean_absolute_difference_in_changes_between_members_as_percent_of_their_mean_size": 11.2}, "r2SCAN+rVV10 against r2SCAN": {"on_each_member's_sign": {"agree": 3, "disagree": 0}, "on_each_pair's_order": {"agree": 3, "disagree": 0}, "mean_difference": 0.59, "mean_absolute_difference_as_percent_of_the_mean_size": 7.9, "mean_absolute_difference_in_changes_between_members_as_percent_of_their_mean_size": 2.8}}}, {"quantity": "the rigid work of separation, in J/m²", "methods_and_checks": ["The work of separation is the energy to part the crystal at a cut, per unit area, and so is the sum of the two new faces' energies. The rigid one moves the two sides apart with no atom relaxed, and the traction is its slope with the opening. r²SCAN relaxed a member in VASP 6.6.1 (a patched build), and any other functional is a single point on its structures, strained to its own lattice but for HSE06 and r²SCAN+rVV10. The main method missed its check against published measurements, most of them taken from abstracts or at second hand: Griffith's toughness was off by 64% (1.3 MPa√m) at the median of 12 measured planes of metallic crystals, and too low in 9, as plastic flow adds to the real one, and the order was right in 60% of the pairs whose measurements differ by over 30%. The plane of lowest toughness was one that is seen to cleave most readily in 36 of 47 crystals."], "members": [{"member": "TiB2", "note": "No wider cell was searched.", "r2SCAN": 8.52, "PBEsol": 9.01, "RPBE": 7.69, "r2SCAN+rVV10": 9.1}, {"member": "ZrB2", "r2SCAN": 7.51, "PBEsol": 7.99, "RPBE": 6.82, "r2SCAN+rVV10": 8.06}, {"member": "HfB2", "note": "From either of two starts, a single point for PBEsol's value kept under half the moments of the state that it repeats, so it may be another magnetic state's. From either of two starts, a single point for RPBE's value kept under half the moments of the state that it repeats, so it may be another magnetic state's. r²SCAN gave the host's atoms at the faces moments of up to 0.15 μB, though the crystal isn't a magnet. It tends to overstate metals' magnetism.", "r2SCAN": 7.78, "PBEsol": 8.2, "RPBE": 6.95, "r2SCAN+rVV10": 8.38}], "agreement": {"margin": 0.03, "all methods": {"on_each_member's_sign": {"agree": 3, "disagree": 0}, "on_each_pair's_order": {"agree": 3, "disagree": 0}}, "PBEsol against r2SCAN": {"on_each_member's_sign": {"agree": 3, "disagree": 0}, "on_each_pair's_order": {"agree": 3, "disagree": 0}, "mean_difference": 0.463, "mean_absolute_difference_as_percent_of_the_mean_size": 5.8, "mean_absolute_difference_in_changes_between_members_as_percent_of_their_mean_size": 6.9}, "RPBE against r2SCAN": {"on_each_member's_sign": {"agree": 3, "disagree": 0}, "on_each_pair's_order": {"agree": 3, "disagree": 0}, "mean_difference": -0.783, "mean_absolute_difference_as_percent_of_the_mean_size": 9.9, "mean_absolute_difference_in_changes_between_members_as_percent_of_their_mean_size": 13.9}, "r2SCAN+rVV10 against r2SCAN": {"on_each_member's_sign": {"agree": 3, "disagree": 0}, "on_each_pair's_order": {"agree": 3, "disagree": 0}, "mean_difference": 0.577, "mean_absolute_difference_as_percent_of_the_mean_size": 7.3, "mean_absolute_difference_in_changes_between_members_as_percent_of_their_mean_size": 5.0}}}, {"quantity": "the peak of the rigid traction, in GPa", "methods_and_checks": ["The work of separation is the energy to part the crystal at a cut, per unit area, and so is the sum of the two new faces' energies. The rigid one moves the two sides apart with no atom relaxed, and the traction is its slope with the opening. r²SCAN relaxed a member in VASP 6.6.1 (a patched build), and any other functional is a single point on its structures, strained to its own lattice but for HSE06 and r²SCAN+rVV10. The main method missed its check against published measurements, most of them taken from abstracts or at second hand: Griffith's toughness was off by 64% (1.3 MPa√m) at the median of 12 measured planes of metallic crystals, and too low in 9, as plastic flow adds to the real one, and the order was right in 60% of the pairs whose measurements differ by over 30%. The plane of lowest toughness was one that is seen to cleave most readily in 36 of 47 crystals."], "members": [{"member": "TiB2", "note": "No wider cell was searched.", "r2SCAN": 68.6, "PBEsol": 70.7, "RPBE": 63.6, "r2SCAN+rVV10": 69.6}, {"member": "ZrB2", "r2SCAN": 56.3, "PBEsol": 58.6, "RPBE": 52.8, "r2SCAN+rVV10": 57.4}, {"member": "HfB2", "note": "From either of two starts, a single point for PBEsol's value kept under half the moments of the state that it repeats, so it may be another magnetic state's. From either of two starts, a single point for RPBE's value kept under half the moments of the state that it repeats, so it may be another magnetic state's. r²SCAN gave the host's atoms at the faces moments of up to 0.15 μB, though the crystal isn't a magnet. It tends to overstate metals' magnetism.", "r2SCAN": 60.8, "PBEsol": 62.3, "RPBE": 55.8, "r2SCAN+rVV10": 62.0}], "agreement": {"margin": 0.3, "all methods": {"on_each_member's_sign": {"agree": 3, "disagree": 0}, "on_each_pair's_order": {"agree": 3, "disagree": 0}}, "PBEsol against r2SCAN": {"on_each_member's_sign": {"agree": 3, "disagree": 0}, "on_each_pair's_order": {"agree": 3, "disagree": 0}, "mean_difference": 1.97, "mean_absolute_difference_as_percent_of_the_mean_size": 3.2, "mean_absolute_difference_in_changes_between_members_as_percent_of_their_mean_size": 6.5}, "RPBE against r2SCAN": {"on_each_member's_sign": {"agree": 3, "disagree": 0}, "on_each_pair's_order": {"agree": 3, "disagree": 0}, "mean_difference": -4.5, "mean_absolute_difference_as_percent_of_the_mean_size": 7.3, "mean_absolute_difference_in_changes_between_members_as_percent_of_their_mean_size": 12.2}, "r2SCAN+rVV10 against r2SCAN": {"on_each_member's_sign": {"agree": 3, "disagree": 0}, "on_each_pair's_order": {"agree": 3, "disagree": 0}, "mean_difference": 1.1, "mean_absolute_difference_as_percent_of_the_mean_size": 1.8, "mean_absolute_difference_in_changes_between_members_as_percent_of_their_mean_size": 1.6}}}, {"quantity": "Griffith's toughness at its least, in MPa√m", "methods_and_checks": ["The work of separation is the energy to part the crystal at a cut, per unit area, and so is the sum of the two new faces' energies. The rigid one moves the two sides apart with no atom relaxed, and the traction is its slope with the opening. r²SCAN relaxed a member in VASP 6.6.1 (a patched build), and any other functional is a single point on its structures, strained to its own lattice but for HSE06 and r²SCAN+rVV10. The main method missed its check against published measurements, most of them taken from abstracts or at second hand: Griffith's toughness was off by 64% (1.3 MPa√m) at the median of 12 measured planes of metallic crystals, and too low in 9, as plastic flow adds to the real one, and the order was right in 60% of the pairs whose measurements differ by over 30%. The plane of lowest toughness was one that is seen to cleave most readily in 36 of 47 crystals."], "members": [{"member": "TiB2", "note": "No wider cell was searched.", "r2SCAN": 2.29}, {"member": "ZrB2", "r2SCAN": 1.92}, {"member": "HfB2", "note": "From either of two starts, a single point for PBEsol's value kept under half the moments of the state that it repeats, so it may be another magnetic state's. From either of two starts, a single point for RPBE's value kept under half the moments of the state that it repeats, so it may be another magnetic state's. r²SCAN gave the host's atoms at the faces moments of up to 0.15 μB, though the crystal isn't a magnet. It tends to overstate metals' magnetism.", "r2SCAN": 2.07}]}]}